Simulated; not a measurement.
{"formula": "ZrNiRhPd", "space_group": "Pmmm", "property": "magnetic ground state among collinear orders", "method": {"name": "r²SCAN", "program": "dft", "known_error": "On metals of V to Ni other than oxides and halides in our tests, it told rightly whether a magnet has a net moment or is an antiferromagnet in 82 of 96, made strong magnets' net moments 14% too large on average, and gave moments to 13 of 22 that have no magnetic order. Its competing phases and elements may have used any of our builds. Put on one zero, their energies agreed within 0.13 meV per atom in nine of ten, but about one magnetic run in fifty ended in another state."}, "notes": ["The moments are spins alone, and a site's is that within a sphere whose radius is about 0.4 of its atom's shortest bond.", "Moments that are too large can reverse the polarisation's sign, as they do in iron.", "In our tests r²SCAN made most magnetic metals' net moments too large, a few by over half. A weak moment can be several times too large, and even a large one may not be real."], "caution": "Some of these results are doubtful; see the notes after them.", "structure": {"cell": {"a": 3.818, "b": 3.841, "c": 4.02}, "sites": [["Zr", "1a", 0, 0, 0], ["Ni", "1g", 0, 0.5, 0.5], ["Rh", "1f", 0.5, 0.5, 0], ["Pd", "1d", 0.5, 0, 0.5]], "relaxed_in": "r²SCAN", "starting_structure": "a calculated one from the Alexandria database"}, "values": {"magnetic_order": "ferromagnetic", "kind_of_order_is_decided_in_this_method": true, "net_moment_μB_per_formula_unit": 0.56, "magnetisation_T": 0.11, "site_moments_μB": {"Zr": -0.07, "Ni": 0.47, "Rh": 0.18, "Pd": 0.09}, "spin_polarisation_at_fermi_level_percent": -69, "list_of_orders": [{"order": "parallel spins", "energy_meV_per_magnetic_atom": 0}, {"order": "spins opposed in all of the Ni–Ni pairs at 3.82 Å, all at 3.84 Å and all at 4.02 Å (0.3 μB on Ni and no moment on Rh)", "energy_meV_per_magnetic_atom": 23}, {"order": "spins opposed in none of the Ni–Ni pairs at 3.82 Å, none at 3.84 Å and all at 4.02 Å (0.2 μB on Ni and no moment on Rh)", "energy_meV_per_magnetic_atom": 28}, {"order": "spins opposed in all of the Ni–Ni pairs at 3.82 Å, none at 3.84 Å and none at 4.02 Å (0.3 μB on Ni and no moment on Rh)", "energy_meV_per_magnetic_atom": 30}]}, "ground_state": {"method": "r²SCAN", "program": "dft", "energy_above_hull_meV_per_atom": 27}, "notes_on_the_results": {"notes": ["By their coarse meshes of k-points, the list's energies can be several meV off.", "The polarisation is averaged over about 0.1 eV, and is negative since it favours the minority spin.", "This is the lowest state found from 11 collinear starts. The list's distances and energies, per Ni, are from rougher runs with fewer k-points, on the structure relaxed from parallel spins. With the two compared states relaxed and with the full k-points, the best other state lies 24 meV per Ni higher. The list leaves out further states, from +35 up."]}}